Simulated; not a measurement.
{"formula": "Al7BN8", "space_group": "Cm", "property": "a dopant's or impurity's charge states, levels and formation energy", "of": {"defect": "interstitial Si"}, "series": ["Guests between the atoms in Al7BN8 (Cm)", "Si between the atoms in different crystals"], "results": {"r²SCAN": {"method": {"name": "r²SCAN supercell at one k-point, searched from several starting structures in PBEsol, corrected for its size, and set against HSE06's band edges, with the energies of the states that are stable or nearly so from a larger supercell of 240 atoms", "program": "VASP 6.6.1 for the supercells and the alignment of the band edges, and our DFT code for the host's permittivities, gap in HSE06 and competing phases, with our own scripts for the search, the relaxations and the size correction", "known_error": "As it's run here, against 10 measured levels of interstitials (all in Si or Ge), this method was 0.08 eV off on average, or 7% of the gap (18% at worst), where guessing mid-gap is 27% off. Any that it didn't find in the gap (2) count as at its edge. That passed our mark. The tests of the method as it's run here weren't blind: the calculation, and our rules for which values count, were refined after results on those cases had been seen, though nothing was fitted to them. Formation energies were checked only for 8 interstitial 3d metals in Si, and were 0.43 eV (16%) from measured ones on average, and mostly too low.", "formation_energies": "They are VASP's, all lowered by 0.04 eV, which is our DFT code's difference from it on single points at a charge of +2, each with its own elements. That is because VASP's PAW files here are lighter."}, "values": {"host_band_gap_in_HSE06_eV": 5.08, "stable_charges": [4, 2, 1, 0, -1, -2], "transition_levels": [{"charges": "+4/+2", "above_valence_band_eV": 2.08, "below_conduction_band_eV": 3.0}, {"charges": "+2/+1", "above_valence_band_eV": 3.2, "below_conduction_band_eV": 1.88}, {"charges": "+1/0", "above_valence_band_eV": 3.61, "below_conduction_band_eV": 1.47}, {"charges": "0/-1", "above_valence_band_eV": 3.86, "below_conduction_band_eV": 1.23}, {"charges": "-1/-2", "above_valence_band_eV": 4.54, "below_conduction_band_eV": 0.54}], "formation_energy_with_fermi_level_at_valence_band_top_eV": {"+4": -7.21, "+3": -4.68, "+2": -3.04, "+1": 0.16, "0": 3.77, "-1": 7.63, "-2": 12.17, "-3": 17.59}, "formation_energy_with_fermi_level_in_mid_gap_eV": 2.04, "growth_for_these_energies": {"favours_the_defect": "most", "chemical_potentials_from_elements_at_0_K_eV": {"Si": 0.0}, "in_equilibrium_with": ["elemental Si"]}, "unpaired_electrons": {"+4": 0, "+2": 0, "+1": 1, "0": null, "-1": 1, "-2": 0}, "capture_of_a_carrier": {"charge_before": 4, "captures": "electron", "zero_phonon_line_eV": 2.56, "relaxation_energy_eV": 1.01, "mean_phonon_energy_meV": 82, "huang_rhys_factor": 12.3, "classical_barrier_to_nonradiative_capture_eV": 0.6, "emission_peak_if_radiative_eV": 1.55, "emission_width_at_300_K_eV": 0.7}}, "bader_charges": {"method": "Bader's partition of r²SCAN's density in our DFT code, on VASP's structures and spins, in units of e. They are usually much smaller than formal charges.", "by_the_cell's_charge": {"+4": {"guest": 3.17, "nearest_neighbours": [{"element": "N", "count": 4, "mean_charge": -2.45, "in_the_perfect_crystal": -2.41}]}, "+2": {"guest": 3.0, "nearest_neighbours": [{"element": "B", "count": 1, "mean_charge": 0.76, "in_the_perfect_crystal": 2.16}, {"element": "N", "count": 3, "mean_charge": -2.46, "in_the_perfect_crystal": -2.41}]}, "+1": {"guest": 2.99, "nearest_neighbours": [{"element": "B", "count": 1, "mean_charge": 0.12, "in_the_perfect_crystal": 2.16}, {"element": "N", "count": 3, "mean_charge": -2.48, "in_the_perfect_crystal": -2.41}]}, "0": {"guest": 3.04, "nearest_neighbours": [{"element": "B", "count": 1, "mean_charge": -0.64, "in_the_perfect_crystal": 2.16}, {"element": "N", "count": 3, "mean_charge": -2.48, "in_the_perfect_crystal": -2.41}]}, "−1": {"guest": 2.95, "nearest_neighbours": [{"element": "B", "count": 1, "mean_charge": -1.27, "in_the_perfect_crystal": 2.16}, {"element": "N", "count": 3, "mean_charge": -2.49, "in_the_perfect_crystal": -2.41}]}, "−2": {"guest": 2.94, "nearest_neighbours": [{"element": "B", "count": 1, "mean_charge": -2.09, "in_the_perfect_crystal": 2.16}, {"element": "N", "count": 3, "mean_charge": -2.5, "in_the_perfect_crystal": -2.41}]}}}, "second_code": {"method": "Our DFT code repeated the stable states in r²SCAN as single points on VASP's structures and spins, with its own PAW files and its own energies of the elements. It then searched each for a lower electronic state, with the spin free and the atoms held. The structures, the band edges, any change in a larger supercell and any hydrogen-like estimate are taken from the first calculation, so those aren't checked.", "levels_above_valence_band": {"(+4/+2)": {"VASP_eV": 2.08, "dft_eV": 2.1, "difference_as_percent_of_the_gap": 0.3}, "(+2/+1)": {"VASP_eV": 3.2, "dft_eV": 3.21, "difference_as_percent_of_the_gap": 0.1}, "(+1/0)": {"VASP_eV": 3.61, "dft_eV": 3.62, "difference_as_percent_of_the_gap": 0.2}, "(0/−1)": {"VASP_eV": 3.86, "dft_eV": 3.84, "difference_as_percent_of_the_gap": -0.4}, "(−1/−2)": {"VASP_eV": 4.54, "dft_eV": 4.53, "difference_as_percent_of_the_gap": -0.2}}, "formation_energy_from_the_elements_in_mid_gap": {"VASP_eV": 2.08, "dft_eV": 2.04, "difference_as_percent": -1.7}, "search_by_charge": {"+4": "It found no state more than 0.05 eV lower.", "+2": "It found no state more than 0.05 eV lower.", "+1": "It found no state more than 0.05 eV lower.", "0": "It found no state more than 0.05 eV lower.", "−1": "It found no state more than 0.05 eV lower.", "−2": "It found no state more than 0.05 eV lower."}}, "g0w0": {"method": "Our DFT code ran G₀W₀ from r²SCAN, without spin–orbit coupling, on the host's own cell, with a k-mesh of 3×3×3, and on the defect's closed shells, with the supercell's 96 sites and one k-point. A closed shell's quasiparticle gives the level with the atoms held, and our own code corrects that for the cell's size, taking its charge as a point. VASP's energy of the relaxation that follows is added where an electron leaves, and subtracted where one arrives. A level that takes several electrons at once is the mean of its steps. These levels weren't converged in the cell's size or checked against measurements, and a d or f level can depend strongly on the functional from which G₀W₀ starts.", "host's_gap_eV": 5.84, "levels": {"(+4/+2)": {"r²SCAN's_level_as_percent_of_HSE06's_gap": 41, "G₀W₀'s_level_above_its_valence_band_eV": 2.19, "as_percent_of_its_gap": 37, "steps": [{"from_charge": 4, "to_charge": 3, "G₀W₀'s_level_with_the_atoms_held_eV": 3.41, "r²SCAN's_relaxation_energy_in_the_first_supercell_eV": 0.94, "change_in_a_larger_supercell_eV": 0.43}, {"from_charge": 2, "to_charge": 3, "G₀W₀'s_level_with_the_atoms_held_eV": -0.46, "r²SCAN's_relaxation_energy_in_the_first_supercell_eV": 2.08, "change_in_a_larger_supercell_eV": -0.15}]}, "(+2/+1)": {"r²SCAN's_level_as_percent_of_HSE06's_gap": 63, "G₀W₀'s_level_above_its_valence_band_eV": 3.58, "as_percent_of_its_gap": 61, "steps": [{"from_charge": 2, "to_charge": 1, "G₀W₀'s_level_with_the_atoms_held_eV": 4.83, "r²SCAN's_relaxation_energy_in_the_first_supercell_eV": 0.92, "change_in_a_larger_supercell_eV": -0.33}]}, "(−1/−2)": {"r²SCAN's_level_as_percent_of_HSE06's_gap": 89, "G₀W₀'s_level_above_its_valence_band_eV": 4.78, "as_percent_of_its_gap": 82, "steps": [{"from_charge": -2, "to_charge": -1, "G₀W₀'s_level_with_the_atoms_held_eV": 3.56, "r²SCAN's_relaxation_energy_in_the_first_supercell_eV": 1.09, "change_in_a_larger_supercell_eV": 0.13}]}}}}, "HSE06": {"method": {"name": "HSE06 supercell at one k-point, with the atoms relaxed from where r²SCAN left them after a search in PBEsol, and also from where the other hybrid did, and corrected for its size, with r²SCAN's changes of energy in a larger supercell of 240 atoms", "program": "Our DFT code, after the semilocal runs in VASP 6.6.1, with our own scripts for the search, the relaxations and the size correction", "known_error": "As it's run here, against 9 measured levels of interstitials (all in Si or Ge), this method was 0.13 eV off on average, or 12% of the gap (28% at worst), where guessing mid-gap is 26% off. Any that it didn't find in the gap (2) count as at its edge. That missed our pass mark, since it lacked over a fifth of the levels. It gave no value for 1 more. The tests of the method as it's run here weren't blind: the calculation, and our rules for which values count, were refined after results on those cases had been seen, though nothing was fitted to them."}, "values": {"host_band_gap_eV": 5.04, "stable_charges": [4, 2, 1, 0, -1, -2], "transition_levels": [{"charges": "+4/+2", "above_valence_band_eV": 2.05, "below_conduction_band_eV": 3.0}, {"charges": "+2/+1", "above_valence_band_eV": 3.18, "below_conduction_band_eV": 1.86}, {"charges": "+1/0", "above_valence_band_eV": 3.61, "below_conduction_band_eV": 1.44}, {"charges": "0/-1", "above_valence_band_eV": 3.7, "below_conduction_band_eV": 1.35}, {"charges": "-1/-2", "above_valence_band_eV": 4.41, "below_conduction_band_eV": 0.64}]}}, "DD-RSH-CAM": {"method": {"name": "DD-RSH-CAM supercell at one k-point, with the atoms relaxed from where r²SCAN left them after a search in PBEsol, and corrected for its size, with r²SCAN's changes of energy in a larger supercell of 240 atoms", "program": "Our DFT code, after the semilocal runs in VASP 6.6.1, with our own scripts for the search, the relaxations and the size correction", "known_error": "As it's run here, against 9 measured levels of interstitials (all in Si or Ge), this method was 0.23 eV off on average, or 20% of the gap (54% at worst), and mostly too high, where guessing mid-gap is 26% off. Any that it didn't find in the gap (2) count as at its edge. That missed our pass mark, since it lacked over a fifth of the levels. It gave no value for 1 more. The tests of the method as it's run here weren't blind: the calculation, and our rules for which values count, were refined after results on those cases had been seen, though nothing was fitted to them."}, "values": {"host_band_gap_eV": 5.89, "stable_charges": [4, 2, 1, 0, -1, -2, -3], "transition_levels": [{"charges": "+4/+2", "above_valence_band_eV": 2.64, "below_conduction_band_eV": 3.26}, {"charges": "+2/+1", "above_valence_band_eV": 3.8, "below_conduction_band_eV": 2.09}, {"charges": "+1/0", "above_valence_band_eV": 4.09, "below_conduction_band_eV": 1.8}, {"charges": "0/-1", "above_valence_band_eV": 4.45, "below_conduction_band_eV": 1.44}, {"charges": "-1/-2", "above_valence_band_eV": 5.07, "below_conduction_band_eV": 0.83}, {"charges": "-2/-3", "above_valence_band_eV": 5.87, "below_conduction_band_eV": 0.03}], "capture_of_a_carrier": {"charge_before": 1, "captures": "hole", "zero_phonon_line_eV": 3.8, "relaxation_energy_eV": 1.15, "mean_phonon_energy_meV": 103, "huang_rhys_factor": 11.1, "classical_barrier_to_nonradiative_capture_eV": 1.52, "emission_peak_if_radiative_eV": 2.65, "emission_width_at_300_K_eV": 0.83}}}}, "formation_energy_from_the_elements_in_mid_gap": {"about": "The guest comes from its element at 0 K, and any atom that it replaces returns to its own, so no compound limits their chemical potentials. The Fermi level is in the middle of HSE06's gap, and each method has its own lowest charge there. The elements have r²SCAN's structures and magnetic orders in each method, but for weak moments and moves worth under 0.05 eV, and any change that r²SCAN found in a larger supercell is added in each. Unless it's noted otherwise, the r²SCAN and rev-vdW-DF2 values are VASP's, shifted by our DFT code's difference from it on single points in r²SCAN. The HSE06 value comes from the same code and supercells as its levels, with no dispersion forces. The rev-vdW-DF2 value comes from single points in VASP on r²SCAN's structures and spins, at each charge within 0.5 eV of the lowest in r²SCAN. HSE06's and rev-vdW-DF2's formation energies haven't been checked against measurements.", "r²SCAN": {"program": "VASP, shifted towards our DFT code", "charge": 2, "energy_eV": 2.04}, "HSE06": {"program": "our DFT code", "charge": 2, "energy_eV": 2.01, "by_charge_with_fermi_level_at_valence_band_top_eV": {"+4": -7.13, "+2": -3.04, "+1": 0.15, "0": 3.76, "−1": 7.46, "−2": 11.86}}, "rev-vdW-DF2": {"program": "VASP, shifted towards our DFT code", "charge": 2, "energy_eV": 2.4}, "agreement": {"on_the_sign": "they agree", "spread_eV": 0.39, "spread_as_percent_of_the_mean_size": 18}}, "explaining_quantities": {"about": "These are for the first supercell, and the charges that came out stable, except those whose energy is only an estimate. Each functional relaxes from the last one's structure, and stops once it's predicted to gain under 8 meV more (16 in r²SCAN, after its first step), so distances may be a few hundredths of an Å off its own minimum, or still the last one's. One k-point can split bonds that should be equal, by as much as 6% for a soft centre in a narrow gap, and so a splitting of that size doesn't show a real distortion. A guest's move off its site may be false too. Orbitals are Kohn–Sham ones at the supercell's one k-point, which misses the band edges, and count from that functional's own valence-band top with no correction for the cell's charge, so they aren't transition levels. The nearest atoms needn't all be bonded.", "host_band_edges_on_r²SCAN's_structure_with_the_mean_potentials_aligned": {"r²SCAN": {"valence_band_top_eV": 0.0, "conduction_band_bottom_eV": 4.35}, "HSE06": {"valence_band_top_eV": -0.65, "conduction_band_bottom_eV": 4.43}}, "host_static_permittivity_in_r²SCAN_principal_values": [8.9, 9.5, 9.6], "r²SCAN": {"moments_and_shares": "within VASP's atomic spheres", "by_charge": {"+4": {"nearest_atoms_Å": {"N": [1.73, 1.75, 1.77, 1.82]}, "largest_move_of_a_host_atom_Å": 2.57, "the_cell's_moment_μB": 0, "highest_filled_orbital": {"eV": -0.2, "percent_on_the_guest": 0}, "lowest_empty_orbital": {"eV": 3.31, "percent_on_the_guest": 2}}, "+2": {"nearest_atoms_Å": {"N": [1.75, 1.79, 1.8], "B": [1.89]}, "largest_move_of_a_host_atom_Å": 1.65, "the_cell's_moment_μB": 0, "highest_filled_orbital": {"eV": 0.27, "percent_on_the_guest": 12}, "lowest_empty_orbital": {"eV": 3.99, "percent_on_the_guest": 1}}, "+1": {"nearest_atoms_Å": {"N": [1.76, 1.8, 1.81], "B": [1.85]}, "largest_move_of_a_host_atom_Å": 1.66, "the_cell's_moment_μB": 1, "moment_on_the_guest_μB": -0.01, "highest_filled_orbital": {"eV": 3.02, "percent_on_the_guest": 1}, "lowest_empty_orbital": {"eV": 4.53, "percent_on_the_guest": 3}}, "0": {"is_settled": false, "nearest_atoms_Å": {"N": [1.77, 1.79, 1.79], "B": [1.81]}, "largest_move_of_a_host_atom_Å": 1.62, "the_cell's_moment_μB": 2, "moment_on_the_guest_μB": -0.02, "highest_filled_orbital": {"eV": 2.34, "percent_on_the_guest": 2}, "lowest_empty_orbital": {"eV": 3.8, "percent_on_the_guest": 3}}, "-1": {"nearest_atoms_Å": {"N": [1.8, 1.82, 1.82], "B": [1.83]}, "largest_move_of_a_host_atom_Å": 1.81, "the_cell's_moment_μB": 1, "moment_on_the_guest_μB": -0.01, "highest_filled_orbital": {"eV": 2.48, "percent_on_the_guest": 4}, "lowest_empty_orbital": {"eV": 3.85, "percent_on_the_guest": 4}}, "-2": {"nearest_atoms_Å": {"B": [1.79], "N": [1.82, 1.84, 1.85]}, "largest_move_of_a_host_atom_Å": 1.86, "the_cell's_moment_μB": 0, "highest_filled_orbital": {"eV": 2.59, "percent_on_the_guest": 2}, "lowest_empty_orbital": {"eV": 5.08, "percent_on_the_guest": 3}}}}, "HSE06": {"moments_and_shares": "Hirshfeld's and Voronoi's, in our DFT code", "by_charge": {"+4": {"nearest_atoms_Å": {"N": [1.74, 1.76, 1.77, 1.82]}, "largest_move_of_a_host_atom_Å": 2.56, "the_cell's_moment_μB": 0, "highest_filled_orbital": {"eV": -0.23, "percent_on_the_guest": 0}, "lowest_empty_orbital": {"eV": 4.14, "percent_on_the_guest": 2}}, "+2": {"nearest_atoms_Å": {"N": [1.75, 1.79, 1.8], "B": [1.9]}, "largest_move_of_a_host_atom_Å": 1.65, "the_cell's_moment_μB": 0, "highest_filled_orbital": {"eV": 0.27, "percent_on_the_guest": 11}, "lowest_empty_orbital": {"eV": 4.81, "percent_on_the_guest": 5}}, "+1": {"nearest_atoms_Å": {"N": [1.76, 1.81, 1.81], "B": [1.87]}, "largest_move_of_a_host_atom_Å": 1.65, "the_cell's_moment_μB": 1, "moment_on_the_guest_μB": 0.08, "highest_filled_orbital": {"eV": 3.25, "percent_on_the_guest": 5}, "lowest_empty_orbital": {"eV": 5.2, "percent_on_the_guest": 7}}, "0": {"nearest_atoms_Å": {"N": [1.78, 1.79, 1.8], "B": [1.82]}, "largest_move_of_a_host_atom_Å": 1.62, "the_cell's_moment_μB": 2, "moment_on_the_guest_μB": 0.18, "highest_filled_orbital": {"eV": 2.58, "percent_on_the_guest": 6}, "lowest_empty_orbital": {"eV": 4.58, "percent_on_the_guest": 6}}, "-1": {"nearest_atoms_Å": {"N": [1.8, 1.82, 1.82], "B": [1.84]}, "largest_move_of_a_host_atom_Å": 1.81, "the_cell's_moment_μB": 1, "moment_on_the_guest_μB": 0.1, "highest_filled_orbital": {"eV": 2.75, "percent_on_the_guest": 7}, "lowest_empty_orbital": {"eV": 4.62, "percent_on_the_guest": 9}}, "-2": {"nearest_atoms_Å": {"B": [1.8], "N": [1.82, 1.84, 1.85]}, "largest_move_of_a_host_atom_Å": 1.86, "the_cell's_moment_μB": 0, "highest_filled_orbital": {"eV": 2.78, "percent_on_the_guest": 7}, "lowest_empty_orbital": {"eV": 5.77, "percent_on_the_guest": 1}}}}, "DD-RSH-CAM": {"moments_and_shares": "Hirshfeld's and Voronoi's, in our DFT code", "by_charge": {"+4": {"nearest_atoms_Å": {"N": [1.74, 1.75, 1.77, 1.82]}, "largest_move_of_a_host_atom_Å": 2.56, "the_cell's_moment_μB": 0, "highest_filled_orbital": {"eV": -0.24, "percent_on_the_guest": 0}, "lowest_empty_orbital": {"eV": 5.17, "percent_on_the_guest": 2}}, "+2": {"nearest_atoms_Å": {"N": [1.75, 1.79, 1.8], "B": [1.91]}, "largest_move_of_a_host_atom_Å": 1.65, "the_cell's_moment_μB": 0, "highest_filled_orbital": {"eV": 0.35, "percent_on_the_guest": 12}, "lowest_empty_orbital": {"eV": 5.82, "percent_on_the_guest": 5}}, "+1": {"nearest_atoms_Å": {"N": [1.76, 1.8, 1.81], "B": [1.86]}, "largest_move_of_a_host_atom_Å": 1.65, "the_cell's_moment_μB": 1, "moment_on_the_guest_μB": 0.08, "highest_filled_orbital": {"eV": 3.46, "percent_on_the_guest": 6}, "lowest_empty_orbital": {"eV": 6.19, "percent_on_the_guest": 7}}, "0": {"nearest_atoms_Å": {"N": [1.77, 1.8, 1.81], "B": [1.94]}, "largest_move_of_a_host_atom_Å": 1.86, "the_cell's_moment_μB": 0, "highest_filled_orbital": {"eV": 2.71, "percent_on_the_guest": 9}, "lowest_empty_orbital": {"eV": 5.58, "percent_on_the_guest": 7}}, "-1": {"nearest_atoms_Å": {"N": [1.79, 1.82, 1.82], "B": [1.85]}, "largest_move_of_a_host_atom_Å": 1.81, "the_cell's_moment_μB": 1, "moment_on_the_guest_μB": 0.1, "highest_filled_orbital": {"eV": 2.97, "percent_on_the_guest": 7}, "lowest_empty_orbital": {"eV": 5.63, "percent_on_the_guest": 9}}, "-2": {"nearest_atoms_Å": {"B": [1.81], "N": [1.82, 1.84, 1.85]}, "largest_move_of_a_host_atom_Å": 1.85, "the_cell's_moment_μB": 0, "highest_filled_orbital": {"eV": 3.02, "percent_on_the_guest": 7}, "lowest_empty_orbital": {"eV": 6.69, "percent_on_the_guest": 1}}, "-3": {"nearest_atoms_Å": {"B": [1.78], "N": [1.82, 1.85, 1.85]}, "largest_move_of_a_host_atom_Å": 1.8, "the_cell's_moment_μB": 1, "moment_on_the_guest_μB": 0.0, "highest_filled_orbital": {"eV": 3.6, "percent_on_the_guest": 0}, "lowest_empty_orbital": {"eV": 6.2, "percent_on_the_guest": 0}}}}}, "structure": {"host": {"relaxed_in": "r²SCAN", "relaxed_by": "our DFT code", "cell": {"a": 9.766, "b": 6.092, "c": 7.183, "beta": 132.7}, "sites": [["Al", "2a", 0, 0, 0], ["Al", "2a", 0.0951, 0, 0.6771], ["Al", "2a", 0.5158, 0, 0.004], ["Al", "4b", 0.2637, 0.2519, 0.5113], ["Al", "4b", 0.3422, 0.2447, 0.1726], ["B", "2a", 0.5887, 0, 0.6741], ["N", "2a", 0.3234, 0, 0.0039], ["N", "2a", 0.4203, 0, 0.671], ["N", "2a", 0.7938, 0, 0.9766], ["N", "2a", 0.9055, 0, 0.6749], ["N", "4b", 0.0727, 0.2707, 0.5221], ["N", "4b", 0.1504, 0.2458, 0.1743]], "starting_structure": "an ordered model of a disordered alloy, made by putting other elements into a structure from the Materials Project or the Crystallography Open Database and relaxing it with the learned potential PET-OMat"}, "defect_in_r²SCAN": {"supercell_vectors_Å": [[9.766, 0.0, 0.005], [4.883, -9.137, 0.003], [-0.018, 0.0, -10.558]], "the_16_nearest_atoms_from_the_guest_by_charge_Å": {"+4": [["N", -1.73, 0.05, -0.04], ["N", 0.56, 0.08, 1.65], ["N", 0.64, -1.4, -0.87], ["N", 0.68, 1.4, -0.94], ["B", 2.06, 1.03, -1.21], ["Al", 0.04, -2.94, 0.04], ["N", 2.94, 0.28, -0.19], ["Al", -2.39, 0.07, 1.75], ["Al", 2.45, 0.13, 1.73], ["Al", -2.43, -1.51, -0.91], ["Al", -2.42, 1.57, -0.94], ["Al", 0.03, -1.49, 2.68], ["Al", 0.03, -1.48, -2.73], ["Al", 0.07, 3.12, -0.02], ["Al", 2.55, -1.54, -0.94], ["Al", 0.02, 1.65, 2.66]], "+2": [["N", -1.73, 0.22, -0.14], ["N", 0.54, 0.17, 1.69], ["N", 0.62, -1.37, -0.98], ["B", 1.36, 1.14, -0.65], ["N", 2.78, 0.48, -0.27], ["Al", 0.04, -2.87, -0.09], ["Al", -2.38, 0.26, 1.64], ["Al", 2.44, 0.28, 1.65], ["Al", -2.44, -1.31, -1.04], ["N", 1.21, 2.37, -1.32], ["Al", 0.03, -1.37, 2.64], ["Al", 2.54, -1.3, -1.06], ["Al", 0.06, -1.26, -2.83], ["Al", 0.05, 1.84, 2.54], ["Al", -2.44, 1.78, -1.07], ["N", 0.69, -2.77, 1.63]], "+1": [["N", -1.75, 0.17, -0.12], ["N", 0.5, 0.1, 1.73], ["N", 0.59, -1.43, -0.94], ["B", 1.27, 1.19, -0.64], ["N", 2.83, 0.4, -0.23], ["Al", 2.4, 0.26, 1.63], ["Al", 0.01, -2.92, -0.06], ["Al", -2.4, 0.21, 1.66], ["Al", -2.46, -1.36, -1.0], ["Al", 2.5, -1.31, -1.04], ["Al", 0.0, -1.42, 2.66], ["N", 1.2, 2.46, -1.36], ["Al", 0.05, -1.29, -2.79], ["Al", 0.03, 1.78, 2.54], ["Al", -2.46, 1.73, -1.04], ["N", 0.66, -2.83, 1.66]], "0, not settled": [["N", -1.77, 0.08, -0.05], ["N", 0.59, 0.08, 1.69], ["N", 0.64, -1.42, -0.89], ["B", 0.64, 1.46, -0.85], ["Al", -2.36, 0.14, 1.73], ["Al", -2.43, -1.44, -0.95], ["Al", 0.07, -3.0, -0.04], ["Al", 2.51, 0.17, 1.67], ["Al", 0.07, -1.46, 2.65], ["Al", -2.32, 1.7, -0.94], ["Al", 2.57, -1.34, -0.94], ["Al", 0.09, -1.33, -2.75], ["Al", 0.09, 1.73, 2.54], ["N", 3.14, 0.19, -0.07], ["N", 1.0, 2.69, -1.5], ["N", -1.77, -2.91, -0.07]], "-1": [["N", -1.79, -0.04, 0.04], ["N", 0.58, -0.03, 1.73], ["N", 0.63, -1.5, -0.82], ["B", 0.77, 1.46, -0.79], ["Al", -2.32, 1.58, -0.85], ["Al", -2.35, 0.01, 1.82], ["Al", -2.42, -1.57, -0.86], ["Al", 0.07, -1.47, -2.67], ["Al", 2.49, 0.03, 1.76], ["Al", 0.07, 1.61, 2.61], ["Al", 2.56, -1.47, -0.84], ["Al", 0.05, -3.09, 0.04], ["Al", 0.06, -1.57, 2.71], ["N", 3.22, -0.03, 0.08], ["Al", 2.75, 1.53, -0.82], ["N", 0.79, 2.75, -1.56]], "-2": [["B", 0.44, 1.46, -0.93], ["N", -1.81, -0.12, 0.04], ["N", 0.52, -0.09, 1.76], ["N", 0.54, -1.57, -0.81], ["Al", -2.23, 1.53, -0.86], ["Al", 2.46, -1.5, -0.83], ["Al", 2.42, -0.02, 1.78], ["Al", -2.43, -0.05, 1.8], ["Al", 0.0, 1.55, 2.61], ["Al", -0.01, -1.54, -2.65], ["N", 3.07, 0.0, 0.05], ["Al", 2.52, 1.55, -0.88], ["Al", -2.5, -1.64, -0.84], ["Al", -0.02, -1.64, 2.7], ["Al", -0.05, -3.17, 0.04], ["Al", -0.1, 1.45, -2.83]]}}}, "notes": {"on all the methods": ["Charges from +4 to −4 were calculated, in a supercell of 96 atoms whose images lie 9.8 Å apart. There, at one mean-value k-point, away from Γ, VASP relaxed 240 defect structures with PBEsol, and then, with r²SCAN, the best at each charge that the defect held. A relaxation stops, often at its first step in the second functional, once it is predicted to gain under 4 meV more in the first or 8 meV in the second (16 after its first step), and that gain is counted. One that runs out of steps may have up to 50 meV left. The size correction (after Kumagai and Oba) uses a static permittivity of 8.9 to 9.6 by axis. Of the structures in PBEsol, 72 began from random places, at charges of +4, +2, +1, −1, −2 and −3. Where PBEsol left other forms near the best there, the lowest few were relaxed in r²SCAN too. Last, 16 in PBEsol began from the best structure of a nearby charge, which led to a lower state at a charge of +4, +3, 0, −1, −2 and −3. That stage, with its finds carried to nearby charges, lowered the first supercell's own state by 1.39 eV at +4, 1.11 eV at +3, 1.84 eV at 0, 1.57 eV at −1, 1.47 eV at −2 and 0.85 eV at −3.", "Only its likeliest places and some random ones were calculated, so a lower one may have been missed.", "A guest that takes a host atom's site, and leaves that atom between the others, can count as this defect too, but the search often misses such forms. The values aren't compared with those of the two as separate defects, which may cost less.", "At a charge of +1 the larger supercell changed the energy by far more than is usual, so the two cells may have relaxed to different structures, and the energies and levels there are less sure.", "Only the nearest neighbours are listed, so longer bonds may be left out.", "Every value leaves out spin–orbit coupling, which in r²SCAN hardly changes the host's gap.", "The host was relaxed with its symmetry kept. On a coarser k-mesh that both codes took, VASP's gap with the supercell's PAW files differs from our DFT code's in HSE06 by −0.005 eV (−0.1%), and in DD-RSH-CAM by −0.019 eV (−0.3%).", "DD-RSH-CAM's share of exact exchange comes from the electronic permittivity in r²SCAN, and wasn't made self-consistent. Fitted to the screening in the random-phase approximation on r²SCAN's bands, its inverse range is 1.45 Å⁻¹.", "The search can still miss a lower structure. In 91 settled defects of a random sample, twelve further random starting structures at each charge that they held lowered the least energy at some Fermi level by over 0.1 eV in 11, in r²SCAN's first supercell. The median of those falls was 0.4 eV (17% of the gap), and the largest 1.9 eV. Counting unstable charges too, 27 of 424 states fell by over 0.1 eV. This record's values include no such further random structures.", "To scale any error here, 0.1 eV is 2% of this crystal's gap in HSE06. The tests and other runs of ours that the methods' notes cite mostly used earlier builds of the programs."], "on r²SCAN": ["Aligned by the mean electrostatic potential, HSE06's valence-band top lies 0.65 eV below r²SCAN's, and its conduction-band bottom 0.08 eV above r²SCAN's, whose gap is 4.35 eV with the supercell's settings. Unless it is said below, a deep level stays put while those edges move, so its depth changes by that edge's shift.", "With r²SCAN, VASP also relaxed the states that are stable or nearly so in a larger supercell, of 240 atoms whose images lie 14.4 Å apart, and corrected them likewise. That changed their energies by −0.72 eV at +4, −0.29 eV at +3, −0.44 eV at +2, −0.77 eV at +1, −0.08 eV at 0, −0.08 eV at −1 and +0.05 eV at −2. The results include those changes, while the structures are the first cell's. Any other charge takes the change of the nearest one that was repeated. Counting from the valence-band top, the first cell alone gave (+4/+2) at 1.94 eV; (+2/0) at 3.23 eV; (0/−1) at 3.86 eV; (−1/−2) at 4.41 eV. A still larger cell might move (+4/+2), (+2/+1), (+1/0), (−1/−2) and the formation energy by up to as much again, either way.", "The level (+4/+2) takes more than one electron at once (negative U), and there the charge +3 lies 0.44 eV higher.", "At a charge of +2, it has 3 N at 1.75 to 1.80 Å and 1 B at 1.89 Å, and one B atom has moved 1.6 Å away from it. At a charge of +1, with one unpaired electron and 56% of the atoms' spin on one B, it has 3 N at 1.76 to 1.81 Å and 1 B at 1.85 Å, and one B atom has moved 1.7 Å away from it. At a charge of +4, it has 4 N at 1.73 to 1.82 Å, and one B atom has moved 2.6 Å away from it. At a charge of 0, with two unpaired electrons and 49% of the atoms' spin on one B, it has 3 N at 1.79 Å and 1 B at 1.81 Å, and one B atom has moved 1.6 Å away from it. At a charge of −1, with one unpaired electron and 66% of the atoms' spin on one B and one N, it has 3 N at 1.80 to 1.82 Å and 1 B at 1.83 Å, and one B atom has moved 1.8 Å away from it.", "At a charge of +4 the defect can capture an electron from the conduction-band bottom, which frees 2.56 eV. The atoms then move, by 1.3 amu^½ Å in mass-weighted distance, and give 1.01 eV to phonons, so the emission peaks at 1.55 eV. That relaxation includes its change of +0.07 eV from the first supercell to the larger one in r²SCAN, since that cell changed the two charges' energies unequally. Of the first supercell's 0.94 eV, 0.22 eV is the correction for the cell's size, mostly for the ions' polarisation beyond it. The motion and its forces are only those within the cell. By the forces that set off that motion, the phonons' mean energy is 82 meV, and so the Huang–Rhys factor is 12. That makes the band 0.68 eV wide at half its height in the cold, and 0.70 eV at 300 K. The two states' parabolas cross 0.60 eV up, which is the classical barrier to capture without light. Any error in HSE06's gap passes into these energies. This capture is at the level (+4/+3), 2.53 eV above the valence-band top and 2.56 eV below the conduction-band bottom. That isn't among the levels above, since the state at a charge of +3 misses being stable by 0.44 eV where it comes nearest. In that state, with one unpaired electron and 70% of the atoms' spin on one B, it has 4 N at 1.74 to 1.80 Å, and one B atom has moved 2.6 Å away from it. Stiff modes rule the phonons' mean energy, so the Huang–Rhys factor is a lower bound. The electron is taken from its band's edge, though by this method it first traps itself in this crystal, by perhaps 0.32 eV, which would lower the zero-phonon line by as much. In our tests of an earlier version of this method in GaN, emission peaks were 0.15 to 0.9 eV too low, or 4 to 26% of its gap.", "The spin isn't settled, since in the first supercell, with no unpaired electrons the charge of 0 lies only about 0.11 eV higher than with two.", "With the Fermi level at the valence-band top, the formation energy is 26.89 eV at a charge of −4. By these runs that charge is never stable, and in a larger cell the defect may not keep it.", "With the Fermi level less than 1.80 eV above the valence-band top its energy is below zero, so it would form until it had pushed the Fermi level back.", "The size correction reaches 3.9 eV in the first supercell, so the energy at a charge of +4 and +3 is less sure. Its structure at a charge of −2 isn't described here, and may differ by bonds that are broken or made. HSE06 often makes so wide a gap too narrow, by a few tenths of an eV or, in the widest, by over 2 eV, so levels may lie further from one edge or both than is given, and one just inside the true gap may be missed. The edges' error also passes into the formation energies of charged states, and of those with a shallow or localised carrier.", "The chemical potentials rest on energies at 0 K in r²SCAN, by our DFT code, of the elements, the host and any competing phases, each relaxed within its symmetry and searched for lower magnetic states in small cells. Those phases were picked from lists of known and predicted crystals by earlier calculations and learned potentials' estimates, so one may have been missed. Unmeasured cells that seem to be only the host with a little of the guest weren't counted.", "At a charge of +4, +2, +1, 0, −1 and −2 it has in effect taken one B's site in the first supercell, so the atom without a site is the host's."], "on HSE06": ["Our DFT code then relaxed the perfect cell and eleven of the defect's structures in HSE06, on the same lattice. The perfect cell's atoms moved by up to 0.01 Å, which gained 0.01 eV, and the defect's structures were given the same moves beforehand. The valence-band top and the gap of 5.04 eV are HSE06's by our DFT code for the crystal's own cell, whose atoms were relaxed likewise, but on a k-mesh and with its symmetry kept. That narrowed the gap by 0.04 eV.", "At each structure's end our DFT code searched for a lower electronic state, with the net spin free. The atoms were held in that search, so it can miss a state that is lower only once they have moved. For the states that count it found none more than 0.03 eV lower.", "At a charge of 0 the defect was also relaxed from the structure and spin that it has in DD-RSH-CAM, which gave no clearly lower state that it holds tightly.", "With r²SCAN, VASP also relaxed the states that are stable or nearly so in a larger supercell, of 240 atoms whose images lie 14.4 Å apart, and corrected them likewise. That changed their energies by −0.72 eV at +4, −0.29 eV at +3, −0.44 eV at +2, −0.77 eV at +1, −0.08 eV at 0, −0.08 eV at −1 and +0.05 eV at −2. HSE06 wasn't run in that cell, and its energies at those charges are given the same changes. A still larger cell might move a level by up to as much again, either way. Any other charge takes the change of the nearest one that was repeated.", "As the Fermi level rises through the gap, the defect's charge goes from +4 to +2, then +1, then 0, then −1, then −2. (+4/+2) lies 2.05 eV above the valence-band top and 3.00 eV below the conduction-band bottom.", "Counting from the valence-band top, the study from r²SCAN's energies, in HSE06's gap of 5.08 eV on r²SCAN's structure, has (+4/+2) at 2.08 eV; (+2/+1) at 3.20 eV; (+1/0) at 3.61 eV; (0/−1) at 3.86 eV; (−1/−2) at 4.54 eV.", "At a charge of +2, it has 3 N at 1.75 to 1.80 Å and 1 B at 1.90 Å, and one B atom has moved 1.7 Å away from it. At a charge of +1, with one unpaired electron and 35% of the atoms' spin on one B, it has 3 N at 1.76 to 1.81 Å and 1 B at 1.87 Å, and one B atom has moved 1.7 Å away from it. At a charge of +4, it has 4 N at 1.74 to 1.82 Å, and one B atom has moved 2.6 Å away from it. At a charge of 0, with two unpaired electrons and 47% of the atoms' spin on one B and one N, it has 3 N at 1.79 Å and 1 B at 1.82 Å, and one B atom has moved 1.6 Å away from it. At a charge of −1, with one unpaired electron and 45% of the atoms' spin on one B and one N, it has 3 N at 1.80 to 1.82 Å and 1 B at 1.84 Å, and one B atom has moved 1.8 Å away from it.", "The defect's own relaxation in HSE06 gained 0.03 eV at +4, 0.02 eV at +3, 0.01 eV at +2, 0.01 eV at +1, 0.02 eV at 0, 0.02 eV at −1, 0.02 eV at −2, 0.02 eV at −3 and 0.01 eV at −4.", "That relaxation includes its change of +0.15 eV from the first supercell to the larger one in r²SCAN, since that cell changed the two charges' energies unequally. Of the first supercell's 0.97 eV, 0.26 eV is the correction for the cell's size, mostly for the ions' polarisation beyond it. The motion and its forces are only those within the cell. That makes the band 0.79 eV wide at half its height in the cold, and 0.81 eV at 300 K. The two states' parabolas cross 0.95 eV up, which is the classical barrier to capture without light. Any error in HSE06's gap passes into these energies. Stiff modes rule the phonons' mean energy, so the Huang–Rhys factor is a lower bound. This hybrid's light, as it's calculated here, wasn't checked against measurement.", "The charge 0 is stable by only 0.05 eV, which is within this method's error, so it may not be stable at all. HSE06 often makes so wide a gap too narrow, by a few tenths of an eV or, in the widest, by over 2 eV, so levels may lie further from one edge or both than is given, and one just inside the true gap may be missed.", "At a charge of +4, +2, +1, 0, −1 and −2 it has in effect taken one B's site in the first supercell, so the atom without a site is the host's."], "on DD-RSH-CAM": ["Our DFT code then relaxed the perfect cell and ten of the defect's structures in DD-RSH-CAM, on the same lattice. The perfect cell's atoms hardly moved. The valence-band top and the gap of 5.89 eV are DD-RSH-CAM's by our DFT code for the crystal's own cell, whose atoms were relaxed likewise, but on a k-mesh and with its symmetry kept. That hardly changed the gap. DD-RSH-CAM's share of exact exchange falls from 100% at short range to 23% at long range, which is the inverse of the crystal's electronic permittivity, and is half way between at 0.3 Å.", "At each structure's end our DFT code searched for a lower electronic state, with the net spin free. The atoms were held in that search, so it can miss a state that is lower only once they have moved. For the states that count it found none more than 0.03 eV lower.", "With r²SCAN, VASP also relaxed the states that are stable or nearly so in a larger supercell, of 240 atoms whose images lie 14.4 Å apart, and corrected them likewise. That changed their energies by −0.72 eV at +4, −0.29 eV at +3, −0.44 eV at +2, −0.77 eV at +1, −0.08 eV at 0, −0.08 eV at −1 and +0.05 eV at −2. DD-RSH-CAM wasn't run in that cell, and its energies at those charges are given the same changes. A still larger cell might move a level by up to as much again, either way. Any other charge takes the change of the nearest one that was repeated.", "As the Fermi level rises through the gap, the defect's charge goes from +4 to +2, then +1, then 0, then −1, then −2, then −3. (+4/+2) lies 2.64 eV above the valence-band top and 3.26 eV below the conduction-band bottom. It takes more than one electron at once (negative U), and there the charge +3 lies 0.57 eV higher. (+2/+1) lies 3.80 eV above the valence-band top and 2.09 eV below the conduction-band bottom. (+1/0) lies 4.09 eV above the valence-band top and 1.80 eV below the conduction-band bottom. (0/−1) lies 4.45 eV above the valence-band top and 1.44 eV below the conduction-band bottom. (−1/−2) lies 5.07 eV above the valence-band top and 0.83 eV below the conduction-band bottom. (−2/−3) lies 5.87 eV above the valence-band top and 0.03 eV below the conduction-band bottom.", "Counting from the valence-band top, the study from r²SCAN's energies, in HSE06's gap of 5.1 eV, has (+4/+2) at 2.08 eV; (+2/+1) at 3.20 eV; (+1/0) at 3.61 eV; (0/−1) at 3.86 eV; (−1/−2) at 4.54 eV. That puts (+4/+2) 3.00 eV, (+2/+1) 1.88 eV, (+1/0) 1.47 eV, (0/−1) 1.22 eV and (−1/−2) 0.54 eV below HSE06's conduction-band bottom.", "At a charge of +2, it has 3 N at 1.75 to 1.80 Å and 1 B at 1.91 Å, and one B atom has moved 1.7 Å away from it. At a charge of +1, with one unpaired electron and 35% of the atoms' spin on one B, it has 3 N at 1.76 to 1.81 Å and 1 B at 1.86 Å, and one B atom has moved 1.7 Å away from it. At a charge of +4, it has 4 N at 1.74 to 1.82 Å, and one B atom has moved 2.6 Å away from it. At a charge of 0, it has 3 N at 1.77 to 1.81 Å and 1 B at 1.94 Å, and one B atom has moved 1.9 Å away from it. At a charge of −1, with one unpaired electron and 45% of the atoms' spin on one B and one N, it has 3 N at 1.79 to 1.82 Å and 1 B at 1.85 Å, and one B atom has moved 1.8 Å away from it.", "The defect's own relaxation in DD-RSH-CAM gained 0.04 eV at +4, 0.02 eV at +3, 0.02 eV at +2, 0.03 eV at +1, 0.08 eV at 0, 0.03 eV at −1, 0.02 eV at −2, 0.04 eV at −3 and 0.04 eV at −4.", "At a charge of +1 the defect can capture a hole from the valence-band top, which frees 3.80 eV. The atoms then move, by 1.2 amu^½ Å in mass-weighted distance, and give 1.15 eV to phonons, so the emission peaks at 2.65 eV. That relaxation includes its change of +0.15 eV from the first supercell to the larger one in r²SCAN, since that cell changed the two charges' energies unequally. Of the first supercell's 1.00 eV, 0.25 eV is the correction for the cell's size, mostly for the ions' polarisation beyond it. The motion and its forces are only those within the cell. By the forces that set off that motion, the phonons' mean energy is 103 meV, and so the Huang–Rhys factor is 11. That makes the band 0.81 eV wide at half its height in the cold, and 0.83 eV at 300 K. The two states' parabolas cross 1.5 eV up, which is the classical barrier to capture without light. Any error in DD-RSH-CAM's gap passes into these energies. Stiff modes rule the phonons' mean energy, so the Huang–Rhys factor is a lower bound. This hybrid's light, as it's calculated here, wasn't checked against measurement.", "That near the conduction-band bottom, and at so high a charge, (−2/−3) may not lie in the gap at all, given the error of the correction for the cell's size.", "In the study in r²SCAN, the last electron at a charge of −3 is bound hardly more deeply, if at all, than one that traps itself in the perfect crystal, which gains perhaps 0.32 eV with its self-interaction avoided. So it may belong or pass to the host, and that charge may not be stable.", "At a charge of +4, +2, +1, 0, −1, −2 and −3 it has in effect taken one B's site in the first supercell, so the atom without a site is the host's."]}, "run_times": ["HSE06 single point, with a search for lower states, in our DFT code, 2 runs (96 to 97 atoms): 110 to 156 s each on 8 vCPUs (AMD EPYC, Intel Xeon).", "HSE06 relaxation, with a search for lower states, in our DFT code, 12 runs (96 to 97 atoms): 151 to 2,200 s each on 8 vCPUs (AMD EPYC, Intel Xeon).", "HSE06 band edges of the host in our DFT code (16 atoms): 18 s on 16 vCPUs (AMD EPYC).", "HSE06 relaxation of the host's own cell in our DFT code (16 atoms): 50 s on 8 vCPUs (AMD EPYC).", "HSE06 band edges of the host in our DFT code (16 atoms): 128 s on 8 vCPUs (Intel Xeon).", "DD-RSH-CAM single point, with a search for lower states, in our DFT code, 2 runs (96 to 97 atoms): 243 to 390 s each on 8 vCPUs (AMD EPYC, Intel Xeon).", "DD-RSH-CAM relaxation, with a search for lower states, in our DFT code, 11 runs (96 to 97 atoms): 151 to 3,740 s each on 8 vCPUs (AMD EPYC, Intel Xeon).", "DD-RSH-CAM band edges of the host in our DFT code (16 atoms): 27 s on 16 vCPUs (AMD EPYC).", "DD-RSH-CAM relaxation of the host's own cell in our DFT code (16 atoms): 93 s on 8 vCPUs (AMD EPYC).", "DD-RSH-CAM band edges of the host in our DFT code (16 atoms): 83 s on 8 vCPUs (AMD EPYC).", "HSE06 single point of a reference in our DFT code (2 atoms): 13 s on 8 vCPUs (AMD EPYC).", "r²SCAN single point, with a search for lower states, in our DFT code, 7 runs (96 to 97 atoms): 30 to 303 s each on 8 vCPUs (AMD EPYC, Intel Xeon).", "r²SCAN single point of a reference in our DFT code (2 atoms): 3 s on 8 vCPUs (AMD EPYC).", "G₀W₀ of the host in our DFT code (16 atoms): 20 s on 16 vCPUs (AMD EPYC).", "G₀W₀ of a doped supercell in our DFT code, 3 runs (97 atoms): 42 to 47 s each on 16 vCPUs (AMD EPYC)."]}